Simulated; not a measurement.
{"formula": "Na5Sn2", "space_group": "R-3m", "property": "shifts of the vibrations at Γ with pressure", "method": {"name": "harmonic modes at Γ, from force constants by perturbation theory in r²SCAN, in cells with 2% less and more volume, with the shape and atoms relaxed", "program": "The DFT code, with our own scripts for the modes and their slopes", "known_error": "In our only test on a metal, Sb, the slope was nearly twice the measured one, while in 14 insulators without moments, half of 62 measured slopes, all under 10 cm⁻¹ per GPa, were met within 0.4."}, "notes": ["A Grüneisen parameter is −d ln ν/d ln V, and a slope is that times the frequency over the bulk modulus, both at zero pressure and 0 K.", "In our tests, two codes' Grüneisen parameters differed by up to 0.15 for lines above 170 cm⁻¹, and mostly by up to 0.4 for those from 90 to 150, and none under 90 was compared. For a line near 90 cm⁻¹ that pressure softens fast, they were −5.9 and −4.4.", "In our tests on 20 non-magnetic metals in r²SCAN, 1.5 times the k-points along each axis changed the highest line's Grüneisen parameter by 3% or less in 18, and by 10 and 14% in the other two.", "The k-points can move a metal's low modes far: in our tests a denser mesh raised one by half in one metal, and made a large imaginary one real in another.", "The values leave out spin–orbit coupling."], "caution": "Some of these results are doubtful; see the notes after them.", "structure": {"cell": {"a": 5.412, "c": 22.233}, "sites": [["Na", "3a", 0, 0, 0], ["Na", "6c", 0, 0, 0.1452], ["Na", "6c", 0, 0, 0.2874], ["Sn", "6c", 0, 0, 0.433]], "relaxed_in": "r²SCAN", "starting_structure": "a calculated one from the Materials Project"}, "values": {"highest_mode_slope_cm-1_per_GPa": 9.2, "highest_mode_gruneisen_parameter": 1.05, "least_gruneisen_parameter_of_modes_from_50_cm-1": 1.0, "modes": [{"frequency_cm-1": 58, "symmetry": "Eg", "allowed_in": "Raman", "gruneisen_parameter": 1.1, "slope_cm-1_per_GPa": 3.0, "kinetic_energy_and_motion": "Sn 89%"}, {"frequency_cm-1": 70, "symmetry": "A2u", "allowed_in": "infrared", "gruneisen_parameter": 2.9, "slope_cm-1_per_GPa": 9.7, "kinetic_energy_and_motion": "Na 75%, Sn 25%"}, {"frequency_cm-1": 70, "symmetry": "Eu", "allowed_in": "infrared", "gruneisen_parameter": 2.6, "slope_cm-1_per_GPa": 8.7, "kinetic_energy_and_motion": "Na 90%"}, {"frequency_cm-1": 117, "symmetry": "A1g", "allowed_in": "Raman", "gruneisen_parameter": 1.0, "slope_cm-1_per_GPa": 5.7, "kinetic_energy_and_motion": "Na 86%"}, {"frequency_cm-1": 124, "symmetry": "Eu", "allowed_in": "infrared", "gruneisen_parameter": 1.7, "slope_cm-1_per_GPa": 9.8, "kinetic_energy_and_motion": "Na 79%, Sn 21%"}, {"frequency_cm-1": 133, "symmetry": "A2u", "allowed_in": "infrared", "gruneisen_parameter": 1.4, "slope_cm-1_per_GPa": 9.2, "kinetic_energy_and_motion": "Na 93%"}, {"frequency_cm-1": 135, "symmetry": "A1g", "allowed_in": "Raman", "gruneisen_parameter": 1.1, "slope_cm-1_per_GPa": 7.0, "kinetic_energy_and_motion": "Sn 80%, Na 20%"}, {"frequency_cm-1": 151, "symmetry": "Eg", "allowed_in": "Raman", "gruneisen_parameter": 1.4, "slope_cm-1_per_GPa": 9.8, "kinetic_energy_and_motion": "Na 91%"}, {"frequency_cm-1": 162, "symmetry": "Eu", "allowed_in": "infrared", "gruneisen_parameter": 1.1, "slope_cm-1_per_GPa": 8.9, "kinetic_energy_and_motion": "Na 98%"}, {"frequency_cm-1": 167, "symmetry": "A1g", "allowed_in": "Raman", "gruneisen_parameter": 1.5, "slope_cm-1_per_GPa": 11.7, "kinetic_energy_and_motion": "Na 95%"}, {"frequency_cm-1": 169, "symmetry": "Eg", "allowed_in": "Raman", "gruneisen_parameter": 1.3, "slope_cm-1_per_GPa": 10.3, "kinetic_energy_and_motion": "Na 98%"}, {"frequency_cm-1": 183, "symmetry": "A2u", "allowed_in": "infrared", "gruneisen_parameter": 1.05, "slope_cm-1_per_GPa": 9.2, "kinetic_energy_and_motion": "Na 100%"}], "bulk_modulus_GPa": 21, "percent_change_of_axes_for_1_percent_of_volume": {"a": 0.33, "c": 0.34}}, "ground_state": {"method": "r²SCAN", "program": "dft", "energy_above_hull_meV_per_atom": 0, "magnetic_order": "none"}, "notes_on_the_results": {"notes": ["If it's really a metal, free electrons largely hide the infrared lines.", "A separate calculation of its harmonic spectrum, by frozen waves, found no imaginary mode at its own wavevectors."]}, "run_times": {"this_property": ["r²SCAN relaxation in a fixed cell, 5 runs (7 atoms, 500 k-points): from 8 s (2 steps) to 13 s (4 steps) on 16 vCPUs (Intel Xeon), summing to 50 s.", "r²SCAN DFPT Γ-point phonons with their ground state, 3 runs (7 atoms, 500 k-points): 3.3 to 4.0 min each on 16 vCPUs (Intel Xeon), summing to 11 min.", "Together these used 3.2 vCPU-hours."]}}